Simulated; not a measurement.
{"formula": "AgSb6Te10", "space_group": "R-3m", "property": "Mössbauer parameters", "of": {"nucleus": "121Sb"}, "method": {"name": "r²SCAN+rVV10", "program": "dft", "known_error": "In our tests its isomer shifts missed 16 measured ones by 0.5 mm/s on average, and its quadrupole couplings missed 83 measured ones of various elements, three of them Sb's, by 10% in the median."}, "notes": ["The parameters are for atoms at rest. Velocities are for the γ ray of 37.13 keV. The coupling is eQVzz, for the ground level's tabulated quadrupole moment Q of −543 mb (Stone, IAEA, INDC(NDS)-0833, 2021). A site's number counts its element's sites in the structure's order.", "The isomer shift is against InSb, from the density at the nucleus by a straight line that is fitted to the measured shifts of 16 sites. In our tests that line put InSb itself at +0.47 mm/s, and not at zero. How well it ranks similar crystals hasn't been tested.", "Spin–orbit coupling is left out, which can move the gradients at and beside Sb and Te. In our tests it moved some heavy elements' by next to nothing, and Bi's in Bi₂Se₃ by over half."], "values": {"sites": {"Sb1": {"isomer_shift_mm_per_s": -6.01, "quadrupole_coupling_mm_per_s": -0.65, "Vzz_1e21_V_per_m2": 1.48, "asymmetry": 0, "Vzz_axis": "along c"}, "Sb2": {"isomer_shift_mm_per_s": -5.07, "quadrupole_coupling_mm_per_s": -0.58, "Vzz_1e21_V_per_m2": 1.32, "asymmetry": 0, "Vzz_axis": "along c"}, "Sb3": {"isomer_shift_mm_per_s": -6.07, "quadrupole_coupling_mm_per_s": -0.63, "Vzz_1e21_V_per_m2": 1.43, "asymmetry": 0, "Vzz_axis": "along c"}}, "mean_isomer_shift_mm_per_s": -5.71}, "structure": {"cell": {"a": 4.257, "c": 102.776}, "sites": [["Ag", "3a", 0, 0, 0], ["Sb", "6c", 0, 0, 0.2365], ["Sb", "6c", 0, 0, 0.299], ["Sb", "6c", 0, 0, 0.4689], ["Te", "6c", 0, 0, 0.0511], ["Te", "6c", 0, 0, 0.1162], ["Te", "6c", 0, 0, 0.1811], ["Te", "6c", 0, 0, 0.3491], ["Te", "6c", 0, 0, 0.4135]], "relaxed_in": "r²SCAN+rVV10", "starting_structure": "a guess, made by putting other elements into another crystal's structure, and relaxing or resizing it with learned potentials"}, "ground_state": {"method": "r²SCAN+rVV10", "program": "dft", "energy_above_hull_meV_per_atom": 0, "magnetic_order": "none"}, "notes_on_the_results": {"notes": ["By Löwdin's projections, Sb1's valence shell holds 1.92 s and 2.77 p electrons, of which the p orbital along the axis of Vzz holds 0.91 electrons, and the two across it 0.93 each on average; Sb2's valence shell holds 1.88 s and 2.78 p electrons, of which the p orbital along the axis of Vzz holds 0.91 electrons, and the two across it 0.93 each on average; Sb3's valence shell holds 1.92 s and 2.77 p electrons, of which the p orbital along the axis of Vzz holds 0.91 electrons, and the two across it 0.93 each on average. These counts move charge from anions to cations, so they compare only between sites with like neighbours, and to about 0.03 electron. In our tests an imbalance of under 0.2 electron followed the gradient poorly. In a few test crystals an s electron was worth about −19 mm/s of shift, and a p electron +1.", "The remaining notes are on the crystal's structure and ground state.", "The ground state's Fermi level lies about 0.3 eV below a gap of about 0.4 eV, with 1 hole between them for every 17 atoms."]}, "run_times": {"this_property": ["r²SCAN+rVV10 single point with electric field gradients, 2 runs (17 atoms): 19 s (196 k-points) and 38 s (484 k-points) on 16 vCPUs (Intel Xeon).", "r²SCAN+rVV10 single point (17 atoms, 196 k-points): 26 s on 16 vCPUs (Intel Xeon).", "Together these used 22 vCPU-minutes."]}}